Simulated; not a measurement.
{"formula": "SrV6O11", "space_group": "P6_3/mmc", "property": "magnetic ground state among collinear orders", "method": {"name": "r²SCAN", "program": "dft", "known_error": "On oxides and halides that come out as metals without a U in our tests, it told rightly whether a magnet has a net moment or is an antiferromagnet in 25 of 44, and gave moments to 32 of 38 that have no magnetic order. Its competing phases and elements may have used one too. Put on one zero, their energies agreed within 0.13 meV per atom in nine of ten, but about one magnetic run in fifty ended in another state."}, "notes": ["The moments are spins alone, and a site's is that within a sphere whose radius is about 0.4 of its atom's shortest bond.", "A label such as V1 counts that element's sites, in the structure's order.", "The polarisation is averaged over about 0.1 eV.", "Without a U, r²SCAN can turn an insulating oxide or halide with moments into a metal.", "r²SCAN can give a metal moments that are too large, or that the real one lacks, and can choose the wrong order."], "caution": "Some of these results are doubtful; see the notes after them.", "values": {"magnetic_order": "ferromagnetic", "kind_of_order_is_decided_in_this_method": true, "net_moment_μB_per_formula_unit": 10.0, "magnetisation_T": 0.62, "site_moments_μB": {"V1": 1.32, "V2": 1.34, "V3": 1.27, "O3": -0.04}, "spin_polarisation_at_fermi_level_percent": 100, "whole_band_gap_of_the_insulating_spin_eV": 3.48, "list_of_orders": [{"order": "parallel spins", "energy_meV_per_magnetic_atom": 0}, {"order": "spins opposed in none of the V2–V2 pairs at 2.68 Å, 2/3 of the V3–V3 pairs at 2.89 Å, none of the V1–V2 pairs at 3.60 Å and none of the V1–V1 pairs at 7.33 Å", "energy_meV_per_magnetic_atom": 31}, {"order": "spins opposed in all of the V2–V2 pairs at 2.68 Å, none of the V3–V3 pairs at 2.89 Å, half of the V1–V2 pairs at 3.60 Å and all of the V1–V1 pairs at 7.33 Å", "energy_meV_per_magnetic_atom": 33}]}, "structure": {"cell": {"a": 5.785, "c": 13.054}, "sites": [["Sr", "2c", "1/3", "2/3", 0.25], ["V", "2d", "1/3", "2/3", 0.75], ["V", "4e", 0, 0, 0.1474], ["V", "6g", 0.5, 0, 0], ["O", "4f", "1/3", "2/3", 0.5864], ["O", "6h", 0.8495, 0.699, 0.25], ["O", "12k", 0.1721, 0.3442, 0.0811]], "relaxed_in": "r²SCAN", "starting_structure": "a calculated one from the Materials Project"}, "ground_state": {"method": "r²SCAN", "program": "dft", "energy_above_hull_meV_per_atom": 0}, "notes_on_the_results": {"notes": ["By their coarse meshes of k-points, the list's energies can be several meV off.", "In r²SCAN+U the crystal comes out ferrimagnetic instead.", "Learned potentials relaxed some other structures of this formula and put them higher, and DFT didn't calculate them, so one may still be lower.", "This is the lowest state found from 13 collinear starts. The list's distances and energies, per V, are from rougher runs with fewer k-points, on the structure relaxed from parallel spins. With the two compared states relaxed and with the full k-points, the best other state lies 19.7 meV per V higher. The list leaves out further states, from +35 up.", "The V ions lie on a symmetry axis and, by a rough count from the net moment, may have their d level partly filled, and no run started from a Jahn–Teller distortion that alternates from ion to ion. So r²SCAN could have missed a gap that needs such a distortion, or an order of the orbitals or charges.", "It is a half-metal, with its gap in the minority spin."]}}